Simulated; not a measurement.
{"formula": "La5MgCu4", "space_group": "P4/mmm", "property": "Bader charges", "method": {"name": "r²SCAN, with Bader's analysis of the density", "program": "our DFT code", "known_error": "In our tests on over 100 crystals, our DFT code's and VASP's mean charges of an element differed by 0.01 e in the median, and by about 0.3 e at most, in perchlorates, where our DFT code's match a calculation with all the electrons."}, "notes": ["Sites are numbered by element in the order of the structure's list, and are given only where an element's atoms differ by 0.05 e or more.", "A Bader charge is not an oxidation state: in a salt it's usually smaller, and in an alloy it also counts how the atoms share the space.", "Our own script averages the atoms' charges, and gives any maximum of the density on a bond between two like atoms of a non-metal or metalloid to those atoms.", "Electrons between the atoms, as in an electride, count as an atom's unless the density has a maximum there."], "structure": {"cell": {"a": 3.668, "c": 19.105}, "sites": [["La", "1a", 0, 0, 0], ["La", "2g", 0, 0, 0.1905], ["La", "2g", 0, 0, 0.3761], ["Mg", "1d", 0.5, 0.5, 0.5], ["Cu", "2h", 0.5, 0.5, 0.0943], ["Cu", "2h", 0.5, 0.5, 0.2872]], "relaxed_in": "r²SCAN", "starting_structure": "a calculated one from the Alexandria database"}, "values": {"mean_charges_e": {"La": 1.1, "Mg": -0.44, "Cu": -1.26}, "charges_of_unlike_sites_e": {"La1": 1.21, "La2": 1.21, "La3": 0.92, "Cu1": -1.22, "Cu2": -1.3}, "mean_basin_volumes_Å3": {"La": 25.7, "Mg": 29.2, "Cu": 24.9}}, "ground_state": {"method": "r²SCAN", "program": "our DFT code", "energy_above_hull_meV_per_atom": 48, "magnetic_order": "none"}, "run_times": {"this_property": ["Our DFT code, r²SCAN single point with Bader charges (10 atoms, 392 k-points): 49 s on 4 vCPUs (Intel Xeon)."]}}